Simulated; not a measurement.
{"formula": "Zr5GeSb2", "space_group": "I4/mcm", "property": "electric field gradients and quadrupole couplings", "method": {"name": "r²SCAN", "program": "dft", "known_error": "In our tests on 74 crystals, 83 quadrupole couplings of various elements lay typically 10% from the measured ones, and within 25% four times in five, though small ones can be far off."}, "notes": ["The gradients are for atoms at rest. Vzz is the tensor's principal value of largest size. A coupling is the size of eQVzz/h, for the isotope's tabulated quadrupole moment Q (Stone, IAEA, INDC(NDS)-0833, 2021). A site's number counts its element's sites in the structure's order.", "Spin–orbit coupling is left out, which can move the gradients at and beside Sb. In our tests it moved some heavy elements' by next to nothing, and Bi's in Bi₂Se₃ by over half."], "caution": "Some of these results are doubtful; see the notes after them.", "values": {"sites": {"Zr1": {"Vzz_1e21_V_per_m2": 5.53, "asymmetry": 0.0, "isotope": "91Zr", "quadrupole_coupling_size_MHz": 23.6, "highest_NQR_line_MHz": 7.07}, "Zr2": {"Vzz_1e21_V_per_m2": -2.24, "asymmetry": 0.63, "isotope": "91Zr", "quadrupole_coupling_size_MHz": 9.52, "highest_NQR_line_MHz": 2.68}, "Ge": {"Vzz_1e21_V_per_m2": 11.7, "asymmetry": 0.0, "isotope": "73Ge", "quadrupole_coupling_size_MHz": 55.5, "highest_NQR_line_MHz": 9.25}, "Sb": {"Vzz_1e21_V_per_m2": 12.5, "asymmetry": 0.88, "Vzz_axis": "along c", "isotope": "121Sb", "quadrupole_coupling_size_MHz": 164, "highest_NQR_line_MHz": 44.3}}}, "structure": {"cell": {"a": 11.097, "c": 5.517}, "sites": [["Zr", "4b", 0, 0.5, 0.25], ["Zr", "16k", 0.0748, 0.2114, 0], ["Ge", "4a", 0, 0, 0.25], ["Sb", "8h", 0.1641, 0.6641, 0]], "relaxed_in": "r²SCAN", "starting_structure": "a guess, made by putting other elements into another crystal's structure, and relaxing or resizing it with learned potentials"}, "ground_state": {"method": "r²SCAN", "program": "dft", "energy_above_hull_meV_per_atom": 1, "magnetic_order": "none"}, "notes_on_the_results": {"notes": ["By Löwdin's projections, Sb's p orbital along the axis of Vzz holds 1.21 electrons, and the two across it 1.25 each on average. These counts move charge from anions to cations, so they compare only between sites with like neighbours, and to about 0.03 electron. In our tests an imbalance of under 0.2 electron followed the gradient poorly.", "At Zr1, Zr2 and Ge, a coarser mesh of k-points may change the gradient by up to a quarter, or by 0.04 × 10²¹ V/m² where it is small.", "Where the asymmetry is near 1, Vzz's sign and axis say little."]}, "run_times": {"this_property": ["r²SCAN single point with electric field gradients, 2 runs (16 atoms): 11 s (320 k-points) and 12 s (648 k-points) on 16 vCPUs (AMD EPYC).", "r²SCAN single point (16 atoms, 320 k-points): 15 s on 16 vCPUs (AMD EPYC).", "Together these used 10 vCPU-minutes."]}}